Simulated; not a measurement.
{"formula": "Ti4ZnGa11", "space_group": "P4mm", "property": "plasma frequency and Fermi velocity", "method": {"name": "r²SCAN", "program": "The DFT code and BoltzTraP2 26.3.1", "known_error": "In our tests on 28 metals, its plasma frequencies missed the measured ones by 13% in the median and were mostly too high, most of all in the magnets Fe and FeSn, at 1.7 and 2.6 times the measured."}, "notes": ["BoltzTraP2 interpolated the bands from 98 irreducible k-points. The sums over the Fermi surface are at 300 K, without spin–orbit coupling. The plasma frequency is Drude's, unscreened. All electrons are taken to have one mean free path λ, which isn't calculated. Correlations that make electrons heavier are left out."], "structure": {"cell": {"a": 3.834, "c": 16.656}, "sites": [["Ti", "1a", 0, 0, 0], ["Ti", "1a", 0, 0, 0.2365], ["Ti", "1b", 0.5, 0.5, 0.5007], ["Ti", "1b", 0.5, 0.5, 0.7344], ["Zn", "1a", 0, 0, 0.495], ["Ga", "1a", 0, 0, 0.7387], ["Ga", "1b", 0.5, 0.5, 0.2475], ["Ga", "1b", 0.5, 0.5, 0.9956], ["Ga", "2c", 0.5, 0, 0.1193], ["Ga", "2c", 0.5, 0, 0.3738], ["Ga", "2c", 0.5, 0, 0.6145], ["Ga", "2c", 0.5, 0, 0.867]], "relaxed_in": "r²SCAN", "starting_structure": "a calculated one, made by putting other elements into a structure from the Materials Project or the Crystallography Open Database and relaxing it with the learned potential PET-OMat"}, "values": {"plasma_frequency_eV": 3.84, "rms_fermi_velocity_1e5_m_per_s": 5.62, "resistivity_times_mean_free_path_1e-16_ohm_m2": 20.4, "lowest_plasma_frequency_eV": 2.46, "highest_plasma_frequency_eV": 4.37, "resistivity_times_mean_free_path_along_best_axis_1e-16_ohm_m2": 15.7, "resistivity_times_mean_free_path_along_worst_axis_1e-16_ohm_m2": 50.2}, "ground_state": {"method": "r²SCAN", "program": "dft", "energy_above_hull_meV_per_atom": 16, "magnetic_order": "none"}, "notes_on_the_results": {"notes": ["The plasma frequency is 4.37 eV in the ab plane and 2.46 along c, with a root mean square of 3.84. On their own k-mesh, these sums have 0.27 states per eV and atom at the Fermi level.", "The resistivity times λ is 15.7 × 10⁻¹⁶ Ω m² in the ab plane and 50.2 along c, with a harmonic mean of 20.4."]}, "run_times": {"this_property": ["r²SCAN single point with band energies, 3 runs (16 atoms, 200 k-points): from 11 s (bands at 44 k-points) to 50 s (bands at 320 k-points) on 16 vCPUs, summing to 85 s.", "BoltzTraP2, band interpolation and Boltzmann transport, 2 runs (16 atoms, 7 bands): 4 s (44 irreducible k-points) and 5 s (98 irreducible k-points) on 4 vCPUs (Intel Xeon).", "Together these used 23 vCPU-minutes."]}}